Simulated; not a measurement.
{"formula": "La2CuRhO6", "space_group": "P-1", "property": "Bader charges", "method": {"name": "r²SCAN+U (U = 3 eV on Cu), with Bader's analysis of the density", "program": "our DFT code", "known_error": "In our tests on over 100 crystals, our DFT code's and VASP's mean charges of an element differed by 0.01 e in the median, and by about 0.3 e at most, in perchlorates, where our DFT code's match a calculation with all the electrons."}, "notes": ["A Bader charge is not an oxidation state: in a salt it's usually smaller, and in an alloy it also counts how the atoms share the space.", "Our own script averages the atoms' charges, and gives any maximum of the density on a bond between two like atoms of a non-metal or metalloid to those atoms.", "Electrons between the atoms, as in an electride, count as an atom's unless the density has a maximum there.", "The remaining notes are on the crystal's structure and ground state.", "r²SCAN+U can choose the wrong magnetic order, or give one to a crystal that really has none.", "With a U, an order of the d orbitals can distort a crystal far more than it really does."], "caution": "The crystal's structure or ground state is in some doubt; see the notes after the results.", "values": {"mean_charges_e": {"La": 2.16, "Cu": 1.24, "Rh": 1.56, "O": -1.18}, "mean_basin_volumes_Å3": {"La": 17.6, "Cu": 8.4, "Rh": 10.6, "O": 11.5}}, "structure": {"cell": {"a": 5.409, "b": 5.517, "c": 5.555, "alpha": 60.35, "beta": 63.63, "gamma": 62.89}, "sites": [["La", "2i", 0.2545, 0.2492, 0.2429], ["Cu", "1a", 0, 0, 0], ["Rh", "1h", 0.5, 0.5, 0.5], ["O", "2i", 0.1629, 0.3335, 0.7631], ["O", "2i", 0.2825, 0.8131, 0.6591], ["O", "2i", 0.3283, 0.7594, 0.1712]], "relaxed_in": "r²SCAN+U (U = 3 eV on Cu)", "starting_structure": "a calculated one from the Alexandria database"}, "ground_state": {"method": "r²SCAN+U", "program": "our DFT code", "energy_above_hull_meV_per_atom": 17, "magnetic_order": "ferromagnetic"}, "notes_on_the_results": {"notes": ["The remaining notes are on the crystal's structure and ground state.", "The crystal's relaxation began in space group R-3 with 10 atoms in the primitive cell, and didn't keep that symmetry.", "Another structure of this formula, one built by analogy with a form of La₂CuSnO₆, in space group P2_1/m, lies 16 meV per atom below the crystal.", "The crystal comes out as a metal with its U, which suits insulators: a U favours moments, and an order of charges or orbitals that would open a gap can be missed.", "The ground state leaves out spin–orbit coupling, which is strong on Rh, and can change or remove the moments, and with them the order and any gap."]}, "run_times": {"this_property": ["Our DFT code, r²SCAN+U single point with Bader charges (40 atoms, 196 k-points, spin-polarised): 4.0 min on 32 vCPUs (AMD EPYC)."]}}